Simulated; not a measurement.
{"formula": "EuTe", "space_group": "Fm-3m", "property": "a calculation that gave no result", "of": "the optical frequencies, with the atoms that move in each", "method": {"name": "lattice dynamics at Γ, starting from the crystal as relaxed in LAK", "program": "VASP 6.6.1", "in_general": "The harmonic frequencies at the zone centre of the primitive cell are calculated in the ground state's own method and magnetic order, for a metal or an insulator. They leave out the longitudinal shift, anharmonicity and the rest of the zone, so they can't show that a crystal is stable. Against 15 or more crystals' measurements, r²SCAN's and HSE06's highest frequency was typically 2 or 3% off, more if soft. Our DFT code gives the force constants, or VASP the forces on displaced atoms, from which our own scripts take them. The scripts impose the crystal's symmetry and the acoustic sum rule, and find the modes."}, "notes": ["Its times may leave out other runs that it had begun."], "structure": {"cell": {"a": 6.674}, "sites": [["Eu", "4a", 0, 0, 0], ["Te", "4b", 0.5, 0.5, 0.5]], "relaxed_in": "LAK", "starting_structure": "a measured one from the Crystallography Open Database"}, "notes_on_the_results": {"notes": ["The electrons settled in another magnetic state."]}, "run_times": {"this_calculation": ["VASP, LAK forces in one displaced cell for Γ phonons (2 atoms, 14×14×14 k-mesh, spin-polarised): 5.9 min on 16 vCPUs (AMD EPYC)."]}}